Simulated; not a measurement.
{"step": "Ru(chd)(CO)3* → Ru(cyclo[CH2CHCHCHCHCH])(CO)3* + H*", "covered_by": "chd*, 2 in the cell, or 1.3 a nm²", "abbreviations": {"chd": "1,3-cyclohexadiene, C6H8"}, "face": "Ru(0001)", "about": "Part of a network of reactions for the thermal atomic layer deposition of Ru on itself. The slab was cut from the crystal at rev-vdW-DF2's lattice (a = 2.711, c = 4.276 Å), and is 6.4 Å thick, with its lowest 50% of atoms held. In rev-vdW-DF2's tests of this slab with Cl, CO and an adatom, a finer k-mesh than the energies' moved an energy of adsorption by up to 0.01 eV (0.5%), a wider cell (where the site was the same) by 0.01 eV (0.6%), and more held layers by 0.07 eV (3.3%), where the percentages are of those energies' mean size.", "method": "Plane-wave PAW DFT in our DFT code. rev-vdW-DF2 made the structures and vibrations, from starts that learned potentials proposed, and r²SCAN+rVV10, optB88-vdW and RPBE are single points on those structures. optB88-vdW is close kin to rev-vdW-DF2, so their agreement shows little. RPBE has no dispersion, so it binds large fragments too weakly, to the slab and to each other. A star marks what is adsorbed. Energies are electronic, with no zero-point energy unless they say so. PET-MAD ran with D3 dispersion. The slab is Ru100, with its lowest 50 atoms held, in a cell of 1.59 nm² by 25 Å, with a dipole correction. Its k-mesh is 2×2 shifted for structures and 3×3 shifted for energies, which are extrapolated from a Gaussian smearing of 0.2 eV. Each energy had a search for lower electronic states. rev-vdW-DF2's also tested for a magnet, and the other methods have spin only where it found one. In a bond or a structure the slab's atoms are marked (s) and the layer's (l), and z is from the slab's highest atom under the layer alone. Atoms count as bonded within 1.22 times the sum of their covalent radii plus 0.1 Å, and hollows of different stacking aren't told apart. Wavenumbers are with the slab held still, so by the reduced mass the stretch of a bond to one of its atoms is too low, by up to about half where that atom is much the lighter. The layer is held still too, so the stretch of a heavy atom's bond to one of its light atoms can be several times too low. The layer's copies are spectators, and whatever the equation names is added to them. Every structure has that same count, which stay whole on the slab but are arranged anew, and its energy is taken against the layer alone, as its own search arranged it, which needn't be the lowest way. What is added can squeeze the spectators into the rest of a small cell, which can cost more than on a wide face at this coverage. Only a metal atom that is added, bare or in a complex, may bond to spectators, and not if one of its ligands is their like. Any other bond to one counts as another species, and so as another step. Whether such a layer would form, or last at a process's temperature, isn't tested here. Each reactant and product is at its lowest found, in a cell of its own with the whole layer. But Ru(chd)(CO)3* was sought by landing the free molecule, so a lower form may lie behind a barrier. A path may pass through such a form, and the values still count from the given one.", "the_layer_alone_in_rev-vdW-DF2": {"copies_by_their_bonds": {"C to 1 Ru (×3); C to 2 Ru; H to 1 Ru": 2}}, "search": "The learned potential PET-MAD began 18 scans and 40 guesses with the bonds half made, tried tops in 80 further arrangements of the spectators, and refined the lowest. DFT tried 2 of its lowest paths, and a lower one may exist. Moves between sites, of the spectators too, are taken to be faster than the step.", "known_errors": ["Against 15 barriers of small molecules on Ru, Rh, Ir and NiAl, derived from measurements (three are those of functionals that match molecular beams, one of them RPBE), the mean absolute error was 0.41 eV (46% of the mean size) in rev-vdW-DF2, 0.50 (55%) in r²SCAN+rVV10, 0.35 (39%) in optB88-vdW and 0.16 (18%) in RPBE. On average rev-vdW-DF2 put the 7 from the gas 0.56 eV (77%) too low, the 5 splittings on the surface 0.29 eV (31%) too low and the 3 recombinations 0.28 eV (22%) too high. In rev-vdW-DF2, 29 differences between them of over 0.2 eV (0.87 on average) were 58% off, and 86% had the right sign. So rev-vdW-DF2 missed our pass mark (0.2 eV and 25%, with differences under 50% off and 85% right in sign). RPBE met it. Trends between faces are barely tested. No measured case had a halogen, a precursor or a large ligand, or was on Mo or a silicide.", "In all 26 whole reactions that were checked against tabulated enthalpies (of metal halides, carbonyls and RuO₄), all four methods put the way from the gaseous precursor to the film too far uphill, by a mean 1.6 to 1.9 eV a molecule (47% to 57% of the mean size). Their spread doesn't show this error, and how it's shared among the steps is unknown.", "That check is of clean faces. Among spectators only two values were checked, water's binding among O on Ru and CO's barrier to burning among O on Rh (with 0.44 of a layer, against the measured 0.5), and the mean absolute error was 0.18 eV (20% of the mean size) in rev-vdW-DF2, 0.33 (37%) in r²SCAN+rVV10, 0.18 (21%) in optB88-vdW and 0.27 (30%) in RPBE. These are too few for a pass.", "A lower arrangement may exist. A fragment that is no step's reactant has seldom had such a start.", "Of 161 random states and tops on covered faces, a search twice as long from another seed found one lower by over 0.1 eV for 29 (18%), by 1.12 eV at most, and only a higher one for 25. It found one for 1 of the 2 that had none.", "In 14 random cases with no spin in the narrower cells, VASP's r²SCAN+rVV10 gave the saddles' heights over their two ends within 0.008 eV of this program's on average (1.0% of their mean size), and 0.04 eV at worst."], "outcome": "The top is a saddle that was converged on DFT's forces, with a negative curvature along its mode. DFT relaxations from its two sides gave the structures before and after it. Those could stop at 0.05 eV/Å, so either may be a shelf and no true minimum.", "top_above_the_reactants_eV": {"covered": {"rev-vdW-DF2": 0.59, "r²SCAN+rVV10": 0.7, "optB88-vdW": 0.55, "RPBE": 0.9, "range": "0.35 eV, 51% of their mean size (0.15 eV without RPBE)"}, "clean": {"rev-vdW-DF2": 0.54, "r²SCAN+rVV10": 0.52, "optB88-vdW": 0.59, "RPBE": 0.92}}, "top_above_the_free_molecule_eV": {"covered": {"rev-vdW-DF2": -3.1, "r²SCAN+rVV10": -3.66, "optB88-vdW": -2.9, "RPBE": 0.05, "range": "3.71 eV, 153% of their mean size (0.76 eV without RPBE)", "signs": "differ, but only by RPBE's"}, "clean": {"rev-vdW-DF2": -3.19, "r²SCAN+rVV10": -3.87, "optB88-vdW": -2.85, "RPBE": -0.27}}, "rise_of_the_top_from_the_clean_face_eV": {"rev-vdW-DF2": 0.09, "r²SCAN+rVV10": 0.22, "optB88-vdW": -0.04, "RPBE": 0.33, "range": "0.37 eV, 218% of their mean size (0.26 eV without RPBE)", "signs": "differ"}, "entrance": "PET-MAD pressed the molecule through the layer onto the slab and lifted it off in several ways, and DFT relaxed only the highest point of the lowest one or two, with the height of its centre held and springs that keep its bonds from stretching far, which can raise it. A point whose layer then moved by over 0.8 Å is passed over, so the easiest way in may be lower. It lay 5.8 Å from the slab, and at -0.16 eV against the free molecule in rev-vdW-DF2. So no clear barrier over the gas was seen, but the potential may hide one further in. The layer moved by up to 0.4 Å in that relaxation, so a point further in may lie higher.", "rates": {"about": "By transition-state theory, at kT/h over the highest in free energy of the top and the two sides, with no tunnelling, diffusion or count of equivalent paths. Where two fragments meet, a constant is per site, and is to be multiplied by both coverages. The adsorbate's atoms vibrate harmonically on a rigid slab, with imaginary modes and those under 50 cm⁻¹ raised to that, which understates the entropy of what is loosely bound. They leave out the layer's own vibrations and the entropy of its arrangements. The products apart have no energy here, so no rise to them is counted.", "°C": [200, 300, 400], "forward": {"rev-vdW-DF2_zero_point_change_to_the_top_eV": -0.23, "rev-vdW-DF2_prefactor_over_the_top_at_300_°C_per_s": "6.9e+13", "log10_rate_constant_per_s": {"rev-vdW-DF2": [9.9, 10.7, 11.3], "r²SCAN+rVV10": [8.8, 9.8, 10.5], "optB88-vdW": [10.3, 11.0, 11.5], "RPBE": [6.6, 8.0, 9.0], "range": [3.7, 3.0, 2.5], "range_without_RPBE": [1.5, 1.2, 1.0]}}, "from_the_gas": {"about": "Of an ideal gas that is trapped at every collision, and then either leaves or takes this step, on 15 sites a nm². It assumes a free way to where the path begins, which may be a ready hole in the layer, so the real chance may be orders of magnitude lower.", "collisions_per_site_and_s_at_10_Pa": [5000.0, 4500.0, 4200.0], "log10_chance_per_collision_if_the_way_in_is_free": {"rev-vdW-DF2": [0.0, 0.0, 0.0], "r²SCAN+rVV10": [0.0, 0.0, 0.0], "optB88-vdW": [0.0, 0.0, 0.0], "RPBE": [-5.3, -5.5, -5.6], "range": [5.3, 5.5, 5.6], "range_without_RPBE": [0.0, 0.0, 0.0]}}}, "in_rev-vdW-DF2": {"apart": {"Ru(chd)(CO)3*": "Ru to 3 Ru; C to 3 Ru (×3); O to 1 Ru (×3)", "H*": "H to 3 Ru"}, "along_the_path": {"before": {"eV_against_the_top_on_the_structures_mesh": -0.12, "parting_C8–H9_Å": 1.15, "bonded": "Ru to 3 Ru; C to 1 Ru; C to 2 Ru (×2); H to 1 Ru (×2); O to 1 Ru (×2); C to 3 Ru"}, "top": {"eV_against_the_top_on_the_structures_mesh": 0.0, "parting_C8–H9_Å": 1.41, "bonded": "Ru to 3 Ru; C to 1 Ru (×2); C to 2 Ru (×2); H to 1 Ru (×2); O to 1 Ru (×2); C to 3 Ru"}, "after": {"eV_against_the_top_on_the_structures_mesh": -0.6, "parting_C8–H9_Å": 2.39, "bonded": "Ru to 3 Ru; C to 1 Ru (×2); C to 2 Ru (×2); H to 1 Ru; H to 3 Ru; O to 1 Ru (×2); C to 3 Ru"}}, "at_the_top": {"bonds_to_the_slab_Å": {"Ru1–Ru(s)": [2.65, 2.71, 3.11], "C4–Ru(s)": [2.29], "C6–Ru(s)": [2.35, 2.38], "H7–Ru(s)": [1.98], "C8–Ru(s)": [2.29], "H9–Ru(s)": [1.71], "C16–Ru(s)": [2.01, 2.5], "O17–Ru(s)": [2.33], "C18–Ru(s)": [2.09, 2.11, 2.22], "O19–Ru(s)": [2.22]}, "own_bonds_Å": {"Ru1–C2": 2.13, "C2–C4": 1.47, "C4–C6": 1.45, "C6–H7": 1.15, "C6–C8": 1.48, "C8–C11": 1.54, "Ru1–C14": 2.19, "C2–C14": 1.43, "C11–C14": 1.51, "Ru1–C16": 1.99, "C16–O17": 1.23, "Ru1–C18": 2.25, "C18–O19": 1.26, "Ru1–C20": 1.86, "C20–O21": 1.16}, "bader_charge_e": -1.33, "bader_charges_e": {"Ru1": 0.61, "C2": -0.09, "C4": -0.11, "C6": -0.18, "C8": -0.09, "C11": 0.06, "C14": -0.1, "C16": 0.55, "O17": -1.12, "C18": 0.32, "O19": -1.06, "C20": 0.89, "O21": -1.13}, "work_function_eV": {"the_layer_alone": 4.05, "with_it": 4.2}, "wavenumbers_cm-1": "738i 52 55 62 83 114 121 130 149 162 188 194 242 267 275 293 337 348 366 381 394 419 457 479 490 503 519 536 545 591 613 772 790 826 866 886 899 929 964 1049 1085 1117 1140 1167 1198 1243 1253 1313 1338 1342 1355 1404 1427 1494 1764 1928 2423 2886 2924 2967 2972 3044 3059", "to_the_nearest_spectators_Å": ["H12–H(l) 2.25", "O19–H(l) 2.61"], "structure_Å": "Ru1 0.00 0.00 2.16; C2 1.67 -0.73 3.27; H3 1.36 -1.52 3.96; C4 2.63 -1.12 2.23; H5 2.97 -2.16 2.30; C6 3.66 -0.18 1.81; H7 4.71 -0.65 1.84; C8 3.66 1.22 2.27; H9 3.60 2.30 1.37; H10 4.66 1.53 2.60; C11 2.57 1.67 3.26; H12 2.10 2.61 2.92; H13 3.09 1.93 4.21; C14 1.51 0.65 3.61; H15 1.03 0.86 4.57; C16 -0.28 -1.90 1.65; O17 -0.06 -3.04 2.07; C18 -0.63 2.00 1.35; O19 -0.68 3.06 2.03; C20 -1.26 0.05 3.52; O21 -2.09 0.08 4.33; Ru(s) -0.74 -1.10 -0.14; Ru(s) 2.03 -1.02 0.03; Ru(s) 0.71 1.31 -0.11; Ru(s) 4.79 -1.05 -0.09; Ru(s) 3.42 1.30 0.00; Ru(s) 0.65 -3.41 -0.12; Ru(s) -2.05 1.25 -0.03; Ru(s) -0.70 3.68 -0.10; H(l) 1.30 4.58 2.21; H(l) -3.25 3.12 2.49"}}, "run_times": ["a search for a fragment's layers with the learned potential PET-MAD (226 atoms): 4,389 s on 16 vCPUs (AMD EPYC).", "anneals by molecular dynamics, and relaxations with a learned potential, and not DFT (128 atoms): 90 s on one shared H100.", "relaxations with a learned potential, and not DFT (128 atoms): 2 s on one shared H100.", "rev-vdW-DF2 relaxation of a slab in our DFT code, 5 runs (128 atoms): 242 to 1,125 s each on 16 vCPUs (AMD EPYC, Intel Xeon).", "rev-vdW-DF2 single point on a slab in our DFT code, with a search for lower electronic states, 3 runs (128 to 149 atoms): 69 to 2,115 s each on 16 vCPUs (AMD EPYC, Intel Xeon).", "a search for a fragment's poses with the learned potential PET-MAD (121 atoms): 662 s on 16 vCPUs (AMD EPYC).", "a search for a step's saddles with the learned potential PET-MAD, 2 runs (121 to 149 atoms): 1,608 to 3,784 s each on 16 vCPUs (AMD EPYC).", "a search for a fragment's poses among spectators with the learned potential PET-MAD (149 atoms): 1,655 s on 16 vCPUs (AMD EPYC).", "rev-vdW-DF2 search for a saddle and its ends in our DFT code, with the learned potential PET-MAD choosing the steps (149 atoms): 1,617 s on 16 vCPUs (AMD EPYC).", "r²SCAN+rVV10 single point on a slab in our DFT code, with a search for lower electronic states, 2 runs (128 to 149 atoms): 413 to 523 s each on 16 vCPUs (AMD EPYC).", "optB88-vdW single point on a slab in our DFT code, with a search for lower electronic states, 2 runs (128 to 149 atoms): 99 to 160 s each on 16 vCPUs (AMD EPYC).", "RPBE single point on a slab in our DFT code, with a search for lower electronic states, 2 runs (128 to 149 atoms): 80 to 133 s each on 16 vCPUs (AMD EPYC, Intel Xeon).", "rev-vdW-DF2 force constants of an adsorbate by finite differences in our DFT code, 4 runs (149 atoms): 1,111 to 1,624 s each on 16 vCPUs (AMD EPYC)."]}